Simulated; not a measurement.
{"formula": "CsNaBi", "space_group": "P-1", "property": "electric field gradients and quadrupole couplings", "method": {"name": "r²SCAN+rVV10", "program": "dft", "known_error": "In our tests on 74 crystals, 83 quadrupole couplings of various elements lay typically 10% from the measured ones, and within 25% four times in five, though small ones can be far off."}, "notes": ["The gradients are for atoms at rest. Vzz is the tensor's principal value of largest size. A coupling is the size of eQVzz/h, for the isotope's tabulated quadrupole moment Q (Stone, IAEA, INDC(NDS)-0833, 2021, and for Bi arXiv:2503.19488). The gradients are calculated with harder PAW data than usual, which can change the gradients at elements other than Bi by about a tenth.", "Spin–orbit coupling is left out, which can move the gradients at and beside Bi. In our tests it moved some heavy elements' by next to nothing, and Bi's in Bi₂Se₃ by over half.", "The remaining notes are on the crystal's structure and ground state.", "The ground state's two gaps alone don't show whether spin–orbit coupling has inverted the bands.", "Without spin–orbit coupling, the gap in r²SCAN+rVV10 of a compound of Pb, Bi or Po can be far wider than the real one, as it is in PbTe and Bi₂Te₃.", "With spin–orbit coupling a gap in r²SCAN+rVV10 is usually too narrow, unless the bands are inverted, so it needn't be nearer the real one than the gap without."], "caution": "Some of these results are doubtful; see the notes after them.", "structure": {"cell": {"a": 5.792, "b": 5.756, "c": 8.091, "alpha": 87.15, "beta": 77.34, "gamma": 74.35}, "sites": [["Cs", "2i", 0.212, 0.2588, 0.14], ["Na", "2i", 0.2262, 0.6848, 0.4755], ["Bi", "2i", 0.2956, 0.1446, 0.6505]], "relaxed_in": "r²SCAN+rVV10", "starting_structure": "a calculated one from the Alexandria database"}, "values": {"sites": {"Cs": {"Vzz_1e21_V_per_m2": 3.87, "asymmetry": 0.83, "isotope": "133Cs", "quadrupole_coupling_size_MHz": 0.321, "highest_NQR_line_MHz": 0.064}, "Na": {"Vzz_1e21_V_per_m2": 1.26, "asymmetry": 0.35, "isotope": "23Na", "quadrupole_coupling_size_MHz": 3.17, "highest_NQR_line_MHz": 1.62}, "Bi": {"Vzz_1e21_V_per_m2": 105, "asymmetry": 0.14, "Vzz_axis": "towards a neighbouring Bi", "isotope": "209Bi", "quadrupole_coupling_size_MHz": 1075, "highest_NQR_line_MHz": 179}}}, "ground_state": {"method": "r²SCAN+rVV10", "program": "dft", "energy_above_hull_meV_per_atom": 50, "magnetic_order": "none"}, "notes_on_the_results": {"notes": ["By Löwdin's projections, Bi's p orbital along the axis of Vzz holds 0.94 electrons, and the two across it 1.52 each on average. These counts move charge from anions to cations, so they compare only between sites with like neighbours, and to about 0.03 electron. In our tests such counts followed large changes of a gradient, but not always those of about 10%.", "Where the asymmetry is near 1, Vzz's sign and axis say little."]}, "run_times": {"this_property": ["r²SCAN+rVV10 single point with electric field gradients (6 atoms, 168 k-points, 800 eV cutoff): 28 s on 16 vCPUs (Intel Xeon).", "r²SCAN+rVV10 single point (6 atoms, 168 k-points): 10 s on 16 vCPUs (Intel Xeon).", "Together these used 10 vCPU-minutes."]}}